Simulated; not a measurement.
{"formula": "ScPdBi", "space_group": "F-43m", "property": "spin–orbit splittings at the band edges", "method": {"name": "r²SCAN with spin–orbit coupling", "program": "dft", "known_error": "In our tests on 11 semiconductors with no atom heavier than tellurium, r²SCAN's split-off energies were typically 5% under the measured ones (in Carrier and Wei, arXiv:cond-mat/0403409), while its gaps are usually too narrow, and its spin splittings have had only one test against measurement (Sakano et al., arXiv:1205.3005)."}, "notes": ["The bands, and so the gap, were made self-consistent with spin–orbit coupling, with no atom moved.", "Coordinates of k are in the reciprocal axes of the conventional cell.", "The remaining notes are on the crystal's structure and ground state.", "The ground state's two gaps alone don't show whether spin–orbit coupling has inverted the bands.", "Without spin–orbit coupling, the gap in r²SCAN of a compound of Pb, Bi or Po can be far wider than the real one, as it is in PbTe and Bi₂Te₃."], "caution": "Some of these results are doubtful; see the notes after them.", "values": {"r²SCAN_gap_without_the_coupling_eV": 0.25, "r²SCAN_gap_with_the_coupling_eV": 0.17, "valence_top_at": "Γ", "conduction_bottom_at": "near k = (0.99, 0.04, 0.01)", "valence_split_off_energy_eV": 0.5, "valence_spin_splitting_meV": 0, "conduction_spin_splitting_meV": 37, "conduction_spin_splitting_coefficient_α_eV_Å": 0.44}, "structure": {"cell": {"a": 6.469}, "sites": [["Sc", "4a", 0, 0, 0], ["Pd", "4c", 0.25, 0.25, 0.25], ["Bi", "4b", 0.5, 0.5, 0.5]], "relaxed_in": "r²SCAN", "starting_structure": "a calculated one from the Materials Project"}, "ground_state": {"method": "r²SCAN", "program": "dft", "energy_above_hull_meV_per_atom": 0, "magnetic_order": "none"}, "notes_on_the_results": {"notes": ["In so narrow a gap the coupling may have inverted the bands, which this calculation doesn't check.", "Without the coupling, the valence edge at Γ is a threefold level. With it, the edge there is fourfold, counting spins, and a twofold level lies 495 meV lower, which is the split-off energy.", "Without the coupling, the conduction edge isn't a threefold level that lies clear of the other bands, so it gets no split-off energy.", "Spins at the valence edge: the band's two branches lie within 1 meV of each other. At Γ the level is fourfold, or nearly, so no one linear coefficient describes it.", "Spins at the conduction edge: the band's two branches lie 37 meV apart. The edge lies 0.045 Å⁻¹ from X, where time reversal makes them meet, and 6.3 meV lower than the band there. Near X they part by 2αk, with a linear coefficient α of 0.44 eV Å across [1 0 0] and next to nothing along it. The spins turn the opposite way to k as k goes round the point, in Dresselhaus's pattern. Their component along any one axis makes up at most 50% of their squared length, with each direction of k weighted by its splitting squared. By the same measure, Rashba's pattern makes up 0%. The points that are equivalent to it, or nearly, have other axes, and over them all the share is 33%."]}, "run_times": {"this_property": ["r²SCAN+SOC single point with band energies (3 atoms, 6×6×6 k-mesh, with a search for the band edges over many further k-points): 12 s on 4 vCPUs (AMD EPYC)."]}}